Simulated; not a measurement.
{"fragment": "TaH3Cp", "formula": "TaC5H8", "abbreviations": {"Cp": "cyclopentadienyl, C5H5"}, "face": "TaSi₂(10-12)", "about": "Part of a network of reactions for the thermal atomic layer deposition of TaSi2 on itself. The slab was cut from the crystal at rev-vdW-DF2's lattice (a = 4.800, c = 6.586 Å), and is 7.6 Å thick, with its lowest 52% of atoms held and Si outermost. In rev-vdW-DF2 it had the lowest surface energy of 24 endings of 6 low-index faces that aren't polar, each in its smallest cell, at chemical potentials midway between those of the film's equilibria with its two neighbouring solids. In rev-vdW-DF2's tests of this slab with Cl, CO and an adatom, a finer k-mesh than the energies' moved an energy of adsorption by up to 0.009 eV (0.6%), a wider cell (where the site was the same) by 0.01 eV (0.7%), and more held layers by 0.06 eV (3.8%), where the percentages are of those energies' mean size.", "method": "Plane-wave PAW DFT. rev-vdW-DF2 made the structures and vibrations, from starts that learned potentials proposed, and r²SCAN+rVV10, optB88-vdW and RPBE are single points on those structures. optB88-vdW is close kin to rev-vdW-DF2, so their agreement shows little, and RPBE has no dispersion, so it binds large fragments too weakly. A star marks what is adsorbed. Each fragment is alone in its cell on a clean face, where a film that grows is crowded and rough. Energies are electronic, with no zero-point energy unless they say so. The slab is Ta27Si60, with its lowest 45 atoms held, in a cell of 1.53 nm² by 25 Å, with a dipole correction. Its k-mesh is 2×2 shifted for structures and 3×3 shifted for energies, which are extrapolated from a Gaussian smearing of 0.2 eV. Each energy had a search for lower electronic states. rev-vdW-DF2's also tested for a magnet, and the other methods have spin only where it found one. Free molecules and solids were relaxed in rev-vdW-DF2 too, in cells and meshes of their own, and each method has one cutoff for them and the slab. Atoms count as bonded within 1.22 times the sum of their covalent radii plus 0.1 Å, and hollows of different stacking aren't told apart. Wavenumbers are with the slab held still, so by the reduced mass the stretch of a bond to one of its atoms is too low, by up to about half where that atom is much the lighter.", "search": "The learned potential PET-MAD relaxed 112 starts, which were made by docking it at random sites. It then tried 96 changes to the lowest. Another learned potential relaxed 144 more starts. DFT relaxed 5 of the proposed structures.", "known_errors": ["Against 9 binding energies of H, O and small molecules on Ru, Rh and Ir, derived from measurements, the mean absolute error was 0.33 eV (29% of the mean size) in rev-vdW-DF2, 0.49 (43%) in r²SCAN+rVV10, 0.33 (29%) in optB88-vdW and 0.29 (25%) in RPBE. In rev-vdW-DF2, all of them were too strong. RPBE's error is mostly that of NH₃ and two alkanes, which it binds too weakly or not at all. In rev-vdW-DF2, 7 differences between them of over 0.2 eV (0.61 on average) were 25% off, and 100% had the right sign. So rev-vdW-DF2 missed our pass mark (0.2 eV and 25%, with differences under 50% off and 85% right in sign). Trends between faces are barely tested. No measured case had a halogen, a precursor or a large ligand, or was on Mo or a compound.", "In all 26 whole reactions that were checked against tabulated enthalpies (of metal halides, carbonyls and RuO₄), all four methods put the way from the gaseous precursor to the film too far uphill, by a mean 1.6 to 1.9 eV a molecule (47% to 57% of the mean size). Their spread doesn't show this error, and how it's shared among the steps is unknown.", "A random 75 early fragments were searched again, about three times as hard and from another seed. In rev-vdW-DF2 that found a state over 0.1 eV lower (3% of a mean formation energy) in 6 of them, by at most 0.8 eV. The larger ones among them had had about 50 to 65 starts on PET-MAD, where later ones have 112."], "first_starts_that_became_something_else_on_PET-MAD": {"TaH2(Cp)* + H*": 5, "TaH4(cyclo[CCHCHCHCH])*": 2, "TaH3(cyclo[CCHCHCHCH])* + H*": 1, "TaH2(CpH)*": 1}, "formation_energy_eV": {"reaction": "Ta(solid) + 5 CH4(g) → TaH3(Cp)* + 6 H2(g)", "rev-vdW-DF2": 3.2, "r²SCAN+rVV10": 3.56, "optB88-vdW": 3.29, "RPBE": 4.97, "range": "1.77 eV, 47% of their mean size (0.36 eV without RPBE)", "signs": "agree"}, "in_rev-vdW-DF2": {"bonded": "Ta to 3 Si and 3 Ta; H to 1 Ta; H to 2 Ta; H to 1 Si and 1 Ta", "bonds_to_the_slab_Å": {"Ta1–Si(s)": [2.51, 2.72, 2.83], "Ta1–Ta(s)": [3.01, 3.2, 3.5], "H12–Ta(s)": [1.96], "H13–Ta(s)": [1.98, 2.17], "H14–Si(s)": [1.9], "H14–Ta(s)": [2.04]}, "own_bonds_Å": {"Ta1–C2": 2.39, "Ta1–C4": 2.38, "C2–C4": 1.43, "Ta1–C6": 2.39, "C4–C6": 1.43, "Ta1–C8": 2.39, "C6–C8": 1.42, "Ta1–C10": 2.4, "C2–C10": 1.43, "C8–C10": 1.43, "Ta1–H12": 1.89, "Ta1–H13": 2.02, "Ta1–H14": 1.89}, "bader_charge_e": -0.32, "bader_charges_e": {"Ta1": 1.44, "C2": -0.14, "C4": -0.15, "C6": -0.13, "C8": -0.14, "C10": -0.14}, "work_function_eV": {"clean": 4.94, "with_it": 4.21}, "d_band_centre_of_the_bonded_atoms_when_clean_eV": 0.6, "largest_move_of_a_slab_atom_Å": 1.56, "wavenumbers_cm-1": "49 65 74 106 112 146 310 320 339 492 587 596 603 714 807 819 821 825 831 893 899 987 995 998 1046 1048 1053 1104 1110 1181 1244 1289 1348 1352 1386 1410 1412 3133 3138 3147 3149 3161", "poses_and_their_eV_above_it_on_the_structures_mesh": [["Ta to 3 Si and 3 Ta; H to 1 Ta; H to 2 Ta; H to 1 Si and 1 Ta", 0.0], ["Ta to 3 Si and 3 Ta; H to 1 Ta (×3)", 0.06], ["Ta to 3 Si and 2 Ta; H to 1 Si; H to 1 Ta (×2)", 0.31]], "structure_Å": "Ta1 0.00 0.00 0.68; C2 -0.59 -0.71 2.88; H3 -1.06 -1.68 3.04; C4 0.81 -0.45 2.87; H5 1.60 -1.18 3.03; C6 1.00 0.94 2.64; H7 1.95 1.46 2.57; C8 -0.29 1.54 2.49; H9 -0.48 2.59 2.28; C10 -1.27 0.52 2.65; H11 -2.35 0.66 2.66; H12 1.81 0.44 0.34; H13 0.01 1.82 -0.19; H14 -0.86 -1.68 0.63; Si(s) 0.69 -0.82 -1.94; Ta(s) -1.63 -1.97 -1.24; Ta(s) 1.69 1.62 -1.22; Ta(s) 2.95 -1.21 -0.76; Si(s) -2.31 0.32 -0.25; Si(s) 0.73 -2.55 0.04; Ta(s) -1.43 2.71 -1.55"}, "notes_on_the_results": {"doubts": ["It moves an atom of the slab by 1.56 Å, so it doesn't simply lie on the face as that was cut."]}, "run_times": ["a search for a fragment's poses with the learned potential PET-MAD (101 atoms): 655 s on 16 vCPUs (AMD EPYC).", "relaxations with a learned potential, and not DFT (101 atoms): 28 s on one shared H100.", "rev-vdW-DF2 relaxation of a slab, 6 runs (87 to 101 atoms): 36 to 565 s each on 16 vCPUs (AMD EPYC, Intel Xeon).", "rev-vdW-DF2 single point on a slab, with a search for lower electronic states, 3 runs (87 to 101 atoms): 24 to 1,108 s each on 16 vCPUs (AMD EPYC, Intel Xeon).", "r²SCAN+rVV10 single point on a slab, with a search for lower electronic states, 2 runs (87 to 101 atoms): 135 to 616 s each on 16 vCPUs (AMD EPYC, Intel Xeon).", "optB88-vdW single point on a slab, with a search for lower electronic states, 2 runs (87 to 101 atoms): 43 to 85 s each on 16 vCPUs (AMD EPYC).", "RPBE single point on a slab, with a search for lower electronic states, 2 runs (87 to 101 atoms): 48 to 202 s each on 16 vCPUs (AMD EPYC, Intel Xeon).", "rev-vdW-DF2 force constants of an adsorbate by finite differences in the DFT code, 3 runs (101 atoms): 608 to 1,040 s each on 16 vCPUs (AMD EPYC, Intel Xeon)."]}